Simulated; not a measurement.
{"formula": "Cs3Rb2NpO6", "space_group": "C2/m", "property": "Mössbauer parameters", "of": {"nucleus": "237Np"}, "method": {"name": "r²SCAN", "program": "dft", "known_error": "In our tests its isomer shifts missed 6 measured ones by 6 mm/s on average, of a range of 92."}, "notes": ["The parameters are for atoms at rest. They are calculated with harder PAW data than usual. Velocities are for the γ ray of 59.54 keV. The coupling is eQVzz, for the ground level's tabulated quadrupole moment Q of +3886 mb (Stone, IAEA, INDC(NDS)-0833, 2021).", "The isomer shift is against NpAl₂, from the density at the nucleus by a straight line that is fitted to the measured shifts of 6 sites. So few sites, of which only one is in a metal, make the known error itself unsure. The one of Np(VI) was missed by 16 mm/s when it was left out of the fit. We haven't compared this nucleus's calculated couplings with measured ones.", "Spin–orbit coupling is left out, which can move the gradients at and beside Np. In our tests it moved some heavy elements' by next to nothing, and Bi's in Bi₂Se₃ by over half.", "The remaining notes are on the crystal's structure and ground state.", "Where empty 5f levels set the gap, that in r²SCAN can be far narrower than a hybrid functional's, and we haven't tested it against measurement.", "With spin–orbit coupling a gap in r²SCAN is usually too narrow, so it needn't be nearer the real one than the gap without."], "values": {"sites": {"Np": {"isomer_shift_mm_per_s": -80, "quadrupole_coupling_mm_per_s": -11.91, "Vzz_1e21_V_per_m2": -6.09, "asymmetry": 0.39, "Vzz_axis": "along c"}}}, "structure": {"cell": {"a": 6.87, "b": 11.848, "c": 6.893, "beta": 108.77}, "sites": [["Cs", "2a", 0, 0, 0], ["Cs", "4g", 0, 0.3294, 0], ["Rb", "4h", 0, 0.1662, 0.5], ["Np", "2d", 0, 0.5, 0.5], ["O", "4i", 0.3215, 0, 0.6875], ["O", "8j", 0.1808, 0.3794, 0.6788]], "relaxed_in": "r²SCAN", "starting_structure": "a calculated one from the Alexandria database"}, "ground_state": {"method": "r²SCAN", "program": "dft", "energy_above_hull_meV_per_atom": 0, "magnetic_order": "none"}, "run_times": {"this_property": ["r²SCAN single point with electric field gradients (12 atoms, 160 k-points, 800 eV cutoff): 95 s on 4 vCPUs (Intel Xeon)."]}}